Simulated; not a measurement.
{"formula": "CaZn2Al2", "space_group": "I4/mmm", "property": "surface energy and work function", "of": {"face": "(1 0 1)", "termination": "half a plane of Ca, with Al at 0.96 Å beneath it as cut"}, "method": {"name": "r²SCAN on a slab", "program": "dft", "known_error": "In our r²SCAN tests, work functions were 0.2 eV too low on average and up to 0.7 (37 faces of 16 crystals), and five elements' mean surface energies within 21% of measurement; compounds' are untested."}, "notes": ["The surface stress is rough: in our test on one face of a metal, it went from 0.8 to 1.9 N/m with the mesh and the thickness.", "The cut leaves half of one plane on each side, and a face that ends in a whole plane can have very different values.", "The cut breaks 16.3 Ca–Al (3.48 Å), 16.3 Ca–Zn (3.16 Å), 8.1 Al–Al (2.91 Å) and 8.1 Zn–Al (2.59 Å) bonds per nm², for the two new faces together.", "The slab is bare and stoichiometric. A learned potential (PET-OMat) chose its cut and starting positions, from which r²SCAN relaxed it. A reconstruction may have been missed, and no other thickness was tried."], "structure": {"cell": {"a": 4.11, "c": 11.241}, "sites": [["Ca", "2a", 0, 0, 0], ["Zn", "4e", 0, 0, 0.3908], ["Al", "4d", 0, 0.5, 0.25]], "relaxed_in": "r²SCAN", "starting_structure": "a calculated one from the Materials Project", "slab": {"atoms": 40, "thickness_A": 15.4, "surface_cell": {"a": 4.11, "b": 11.97, "gamma": 90.0}}}, "values": {"surface_energy_J_per_m2": 1.24, "work_function_eV": 3.41, "tensile_surface_stress_averaged_over_directions_N_per_m": 0.4, "outer_atoms_move_out_from_slab_middle_A": {"Ca": -0.22}}, "ground_state": {"method": "r²SCAN", "program": "dft", "energy_above_hull_meV_per_atom": 0, "magnetic_order": "none"}, "notes_on_the_results": {"notes": ["Another cut of this face gives 1.25 J/m², as the mean of its two sides."]}, "run_times": {"this_property": ["The learned potential PET-OMat, first guess at the structure, which DFT may not use (5 atoms): 8 s on 4 vCPUs (Intel Xeon).", "The learned potential PET-OMat, screening and relaxations of candidate slabs, 3 runs (at most 112 atoms): from 28 s (1 face) to 3.8 min (12 faces) on 16 vCPUs (AMD EPYC), summing to 4.8 min.", "r²SCAN relaxation in a fixed cell, 5 runs (cell with vacuum): from 9 s (15 atoms, 81 k-points, 5 steps) to 51 s (20 atoms, 81 k-points, 5 steps) on 16 vCPUs (AMD EPYC), summing to 3.0 min.", "r²SCAN single point, 6 runs: from 20 s (10 atoms, 1,190 k-points) to 48 s (20 atoms, 196 k-points, cell with vacuum) on 16 vCPUs (AMD EPYC), summing to 3.6 min.", "r²SCAN single point, 4 runs: from 30 s (5 atoms, 2,352 k-points) to 53 s (5 atoms, 2,340 k-points) on 4 vCPUs (AMD EPYC), summing to 2.6 min.", "Together these used 3.2 vCPU-hours.", "These runs were for 5 cuts of its faces together."]}}